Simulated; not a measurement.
{"formula": "Li2ScPuO6", "space_group": "R3", "property": "magnetic ordering temperature, exchange couplings and magnons", "method": {"name": "r²SCAN+U (U = 1 eV on Pu) fit to collinear orders' energies, with a classical Monte Carlo", "program": "The DFT code and UppASD 6.0.2", "known_error": "Our tests had too few crystals with such spins to give its error."}, "notes": ["These values belong to the calculated collinear order, which may well not be the real one, and another order would have others.", "The couplings are from the energies of collinear orders, with the relaxed crystal held. 18 runs were made, in cells of up to 40 atoms. The k-meshes have 24 to 49 points.", "The Curie–Weiss temperature is much rougher than an ordering temperature, and can have the wrong sign where couplings compete.", "With the same couplings, quantum spins S would have mean-field and Curie–Weiss temperatures (S + 1)/S times as large as these classical ones.", "With a U the couplings and magnons may still be too strong. Classical spins order too low, which can hide that in the temperature.", "The remaining notes are on the crystal's structure and ground state.", "With spin–orbit coupling a gap in r²SCAN+U is usually too narrow, so it needn't be nearer the real one than the gap without.", "r²SCAN+U can choose the wrong magnetic order, or give one to a crystal that really has none."], "caution": "The crystal's structure or ground state is in some doubt; see the notes after the results.", "values": {"neel_temperature_K": null}, "structure": {"cell": {"a": 5.24, "c": 14.163}, "sites": [["Li", "3a", 0, 0, 0], ["Li", "3a", 0, 0, 0.4874], ["Sc", "3a", 0, 0, 0.21], ["Pu", "3a", 0, 0, 0.7059], ["O", "9b", 0.0333, 0.3362, 0.7823], ["O", "9b", 0.0379, 0.6828, 0.2873]], "relaxed_in": "r²SCAN+U (U = 1 eV on Pu)", "starting_structure": "a calculated one from the Alexandria database"}, "ground_state": {"method": "r²SCAN+U", "program": "dft", "energy_above_hull_meV_per_atom": 68, "magnetic_order": "antiferromagnetic", "kind_of_order_is_decided_in_this_method": false}, "notes_on_the_results": {"notes": ["Because of the f moments of Pu, none of the figures below is given as a value.", "They are fitted to E = −Σ J e·e over pairs of unit vectors, so a positive J favours parallel spins. There are 6 couplings, out to 9.3 Å, which take in those of longer bonds. Of the couplings, 1 is too small to tell from none, and taken as none. The fit misses the energies by 0.00 meV per spin, where those energies span 1.4 meV per spin. The spins are Pu 1.0 μB, by the orders' net moments. Spin–orbit coupling is left out, and the functional describes the f moments of Pu badly, so what follows may be far from the truth.", "The chief couplings in meV, each with the first atom's number of such neighbours and how their spins lie: Pu–Pu +0.15 (6 at 5.24 Å, parallel), +0.09 (6 at 5.61 Å, opposed), −0.17 (6 at 7.67 Å, opposed), 0.00 (6 at 9.08 Å, parallel), 0.00 (6 at 9.29 Å, opposed).", "All of one atom's couplings add up to: Pu +1.33 meV. In such a sum each counts as positive where it favours this order. In the model, parallel spins lie 0.45 meV per spin above this order, with the structure held.", "In the model this order is stable against every small turn, so no spiral, canting or other order lies lower.", "In a classical Monte Carlo (UppASD) it orders at 3.9 K, against 5.1 K in mean field. Couplings that oppose this order cancel 31% of those that favour it. The Monte Carlo's figure is sensitive to errors in that share. The Curie–Weiss temperature is +1.6 K for these classical spins.", "Magnons, by UppASD's linear spin-wave theory without anisotropy: their band is 3.6 meV wide, and long waves travel at 1.1 km/s in the fastest direction and 0.65 in the slowest.", "The remaining notes are on the crystal's structure and ground state.", "The ground state's moments on plutonium are the spins alone, without the orbital moments that spin–orbit coupling brings. The real moments on plutonium, and their order, may be quite different, or they may vanish.", "The magnetic order is undecided, since the lowest states are too close to rank with confidence.", "The gap depends on the order: in r²SCAN+U and on the same k-points, another state, with a net moment of 1.0 μB per formula unit, has a gap that is 0.07 eV narrower."]}, "run_times": {"this_property": ["r²SCAN+U single point, 2 runs (20 atoms, 49 k-points, spin-polarised): 72 to 77 s each on 4 vCPUs (Intel Xeon).", "r²SCAN+U single point, 16 runs (spin-polarised): from 28 s to 2.5 min (both of those: 40 atoms, 24 k-points) on 16 vCPUs, summing to 19 min.", "UppASD, classical Heisenberg Monte Carlo temperature scan with the model's ground state and spin waves (2 spins and 30 couplings per cell, supercells of some thousands of spins): 15 s on 16 vCPUs (Intel Xeon).", "Together these used 5.4 vCPU-hours."]}}